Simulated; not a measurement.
{"formula": "BaCo2P2", "space_group": "I4/mmm", "property": "optical response and colour of a metal", "method": {"name": "r²SCAN", "program": "dft", "known_error": "In our tests on 21 metals, its reflectance near 633 nm missed the measured one by 4 percentage points in the median, but by 19 to 28 in copper, TiN and AuAl₂, and in an earlier test by 38 in VN."}, "notes": ["The spectrum is that of independent particles, without local fields or spin–orbit coupling. The free electrons' damping isn't calculated, but taken as 0.1 eV. The transitions between bands are smeared by 0.1 eV, and their lifetimes, which would smooth peaks and dips, are left out.", "A reflectance is a flat surface's at normal incidence, and the colour is that of its mirror reflection in daylight. They and ε are means over polarisations. The film is free-standing and has that mean ε, and the sunlight is AM1.5G. The sphere is far smaller than the wavelength, and a value for a range is a mean over photon energy.", "These are the figures of the magnetic order that is given, and can change much with that order. The plasma energy and colour can be far off if the moments are false.", "The lowest plasmon is taken as the first energy at which ε₁ rises through zero with an ε₂ under 2, or under 5 if that zero is sharp. The strongest peak of energy loss can lie far higher. Over 8 eV ε₁ often grazes zero, so the plasmon can be many eV wide, and another zero could have counted. Its energy hasn't been tested against measurement.", "The remaining notes are on the crystal's structure and ground state.", "r²SCAN can give a metal moments that are too large, or that the real one lacks, and can choose the wrong order."], "caution": "The crystal's structure or ground state is in some doubt; see the notes after the results.", "values": {"unscreened_plasma_energy_of_free_electrons_eV": 4.28, "least_unscreened_plasma_energy_over_polarisations_eV": 2.57, "polarisation_of_plasmon_and_onset": "across c", "lowest_plasmon_eV": 12.94, "interband_onset_eV": null, "reflectance_percent": {"450 nm": 34, "550 nm": 37, "633 nm": 40, "650 nm": 41}, "permittivity_at_633_nm": {"ε1": 1.2, "ε2": 10}, "interband_ε2": {"0.5 eV": 21, "0.75 eV": 20, "1 eV": 13, "1.25 eV": 15, "1.5 eV": 13, "2 eV": 10, "3 eV": 6.1, "5 eV": 7.1}, "colour_CIELAB": {"L*": 68, "a*": 2, "b*": 4, "C*": 4}, "sunlight_absorbed_by_an_opaque_piece_percent": 52, "daylight_through_a_10_nm_film_percent": 42, "width_of_hyperbolic_range_eV": 0.0, "absorption_of_a_small_sphere_in_water_um2_per_um3": {"400 to 700 nm": 22, "700 to 1350 nm": 11}, "mean_interband_ε2_from_800_to_2500_nm": 16}, "structure": {"cell": {"a": 3.807, "c": 12.325}, "sites": [["Ba", "2a", 0, 0, 0], ["Co", "4d", 0, 0.5, 0.25], ["P", "4e", 0, 0, 0.3387]], "relaxed_in": "r²SCAN", "starting_structure": "a calculated one, made by putting other elements into a structure from the Materials Project or the Crystallography Open Database and relaxing it with the learned potential PET-OMat"}, "ground_state": {"method": "r²SCAN", "program": "dft", "energy_above_hull_meV_per_atom": 0, "magnetic_order": "ferromagnetic", "kind_of_order_is_decided_in_this_method": false}, "notes_on_the_results": {"notes": ["The free electrons' plasma energy is 4.28 eV (4.9 across c and 2.6 along c). The plasmon is given for light polarised across c, where the crystal conducts best. That polarisation's ε₁ first rises through zero at 1.76 eV, but with an ε₂ of 11 that is too damped to count as a plasmon. The lowest zero that is sharp, or has little loss, is the plasmon at 12.94 eV. By axis, the lowest plasmons are: none under 8 eV (a zero at 1.76 eV is too damped) across c and 7.55 eV (a zero at 2.07 eV is too damped) along c.", "Up to 8 eV, the mean ε₂ of the transitions between bands has a local peak of 8.2 at 4.6 eV. For light polarised across c, the ε₂ of the transitions between bands is already over 1 at 0.3 eV, the lowest energy that is looked at, so no onset is given. A clear window, in which it stays under 1 just above the plasmon, is looked for only where the plasmon lies under 5 eV.", "At 633 nm, by axis, ε is 2.2 + 12i across c and −0.71 + 5.3i along c. Depending on the polarisation, it reflects 43% across c and 35% along c, a contrast of 7 points by the unrounded values.", "Between 0.5 and 5 eV, a small sphere of it in water absorbs with its most prominent peak at 3.76 eV, where its cross-section for each volume is 33 μm² per μm³ and ε is 0.54 + 5.6i for the polarisation that absorbs most. By 5 eV that cross-section has risen further, to 53. The sphere's plasmon needs ε₁ near −3.5 and a small ε₂.", "From 6.20 eV to 7.54 eV, ε₁ is negative for one polarisation and positive for another, and that is the widest of several such stretches. But to count as hyperbolic it has to be larger in size than ε₂ in both, and no such range is 0.05 eV wide. Within that stretch it comes nearest at 7.36 eV, where ε is 2.4 + 4.3i across c and −1.6 + 4.7i along c.", "The remaining notes are on the crystal's structure and ground state.", "The magnetic order is undecided, since the lowest states are too close to rank with confidence."]}, "run_times": {"this_property": ["r²SCAN single point with independent-particle optics (5 atoms, 972 k-points, 42 empty bands, spin-polarised): 29 min on 4 vCPUs (AMD EPYC)."]}}